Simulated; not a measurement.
{"series": "A film of polar (Pca2₁) Hf₀.₅Zr₀.₅O₂ (111), 6 cation planes thick, at the polar bulk's lattice, between Ru(0001) electrodes", "what_changes": "the amount of O at the top face", "about": "These values are gathered from the members' own records, and the series may have further members that aren't given here. A pair of members is compared in the methods that have both. The methods disagree on it if two put it in opposite orders, each by more than any stated margin, and it's otherwise too close to tell if one is within that margin. Signs are counted likewise. A percentage is null where the mean size is within the margin. Agreement between methods doesn't show that they're right.", "quantities": [{"quantity": "the electron barrier at the top electrode, with the polarisation pointing towards it, with HSE06's band edges, in eV", "methods_and_checks": ["Each is a shorted, periodic stack at 0 K, relaxed in r²SCAN+rVV10 in VASP from one domain, with interfaces that the learned potential PET-MAD proposed. The other methods are single points on that structure. The electrodes are strained onto the film, by amounts and in cells that can differ between members. An alloy is one ordered arrangement. A stack with an electrode of pure Fe, Co or Ni has collinear spin, and any other has no spin, even if it's magnetic. A barrier is the distance from the Fermi level to the film's band edge, extrapolated to its outermost cations along the straight line of the electrostatic potential at its middle's atoms, whose slope is the field. In a polar (001) fluorite that line is fitted with a tail from each face, which falls to 31% a plane, so its field is the one that the middle would have without the faces' distortions. The values with HSE06's edges are r²SCAN+rVV10's, moved by HSE06's shift of the edge in the film's bulk, so for one bulk their changes are r²SCAN+rVV10's own. These ideal interfaces miss our marks against measured ones, which are rough, oxidised and full of defects. Our 52 barriers with HSE06's edges are a mean of 0.6 eV (28%) off, counting three that we couldn't calculate as wholly wrong, and their changes between electrodes 0.47 eV (94%), with 71% of signs right. In GaN the Fermi level always came out too near the valence band, by up to 1.2 eV. In our own tests, HSE06 in the whole stack differed from its edges alone by a mean of 0.15 eV, and by up to 0.7 (25%). An electrode twice as thick moved two stacks' barriers by up to 0.07 eV (3%), and Quantum ESPRESSO matched VASP's PBEsol barriers to a mean of 0.01 eV (under 1%). Faces of nearly the same energy can have very different barriers, and the search can miss a lower one. Between HfO₂, Hf₀.₅Zr₀.₅O₂ and ZrO₂ on one electrode, beyond the usual shift between those films, 30% of the barriers differed by over 0.25 eV (14% of their mean), and the worst by 2.5 eV, which can reverse the change on switching. So such a difference may come from the face that was found, and not from the film or electrode."], "members": [{"member": "1 O removed for each outermost cation", "HSE06's edges on r²SCAN+rVV10's line-up": 1.85}, {"member": "1/2 O removed for each outermost cation", "HSE06's edges on r²SCAN+rVV10's line-up": 2.0}, {"member": "1/4 O removed for each outermost cation", "HSE06's edges on r²SCAN+rVV10's line-up": 2.29}, {"member": "no change", "HSE06's edges on r²SCAN+rVV10's line-up": 2.45}, {"member": "1/4 O added for each outermost cation", "HSE06's edges on r²SCAN+rVV10's line-up": 2.39}, {"member": "1/2 O added for each outermost cation", "HSE06's edges on r²SCAN+rVV10's line-up": 2.87}, {"member": "1 O added for each outermost cation", "note": "The film is reconstructed at the face that the polarisation points away from, which can move a barrier by several tenths of an eV.", "HSE06's edges on r²SCAN+rVV10's line-up": 3.07}]}, {"quantity": "the electron barrier at the top electrode, with the polarisation pointing towards it, in eV", "methods_and_checks": ["Each is a shorted, periodic stack at 0 K, relaxed in r²SCAN+rVV10 in VASP from one domain, with interfaces that the learned potential PET-MAD proposed. The other methods are single points on that structure. The electrodes are strained onto the film, by amounts and in cells that can differ between members. An alloy is one ordered arrangement. A stack with an electrode of pure Fe, Co or Ni has collinear spin, and any other has no spin, even if it's magnetic. A barrier is the distance from the Fermi level to the film's band edge, extrapolated to its outermost cations along the straight line of the electrostatic potential at its middle's atoms, whose slope is the field. In a polar (001) fluorite that line is fitted with a tail from each face, which falls to 31% a plane, so its field is the one that the middle would have without the faces' distortions. These ideal interfaces miss our marks against measured ones, which are rough, oxidised and full of defects. Our 52 barriers with HSE06's edges are a mean of 0.6 eV (28%) off, counting three that we couldn't calculate as wholly wrong, and their changes between electrodes 0.47 eV (94%), with 71% of signs right. In GaN the Fermi level always came out too near the valence band, by up to 1.2 eV. In our own tests, HSE06 in the whole stack differed from its edges alone by a mean of 0.15 eV, and by up to 0.7 (25%). An electrode twice as thick moved two stacks' barriers by up to 0.07 eV (3%), and Quantum ESPRESSO matched VASP's PBEsol barriers to a mean of 0.01 eV (under 1%). Faces of nearly the same energy can have very different barriers, and the search can miss a lower one. Between HfO₂, Hf₀.₅Zr₀.₅O₂ and ZrO₂ on one electrode, beyond the usual shift between those films, 30% of the barriers differed by over 0.25 eV (14% of their mean), and the worst by 2.5 eV, which can reverse the change on switching. So such a difference may come from the face that was found, and not from the film or electrode."], "members": [{"member": "1 O removed for each outermost cation", "r²SCAN+rVV10": 1.43, "PBEsol": 1.22, "LDA": 1.17, "RPBE": 1.28, "TASK": 1.66}, {"member": "1/2 O removed for each outermost cation", "r²SCAN+rVV10": 1.58, "PBEsol": 1.35, "LDA": 1.29, "RPBE": 1.41, "TASK": 1.92}, {"member": "1/4 O removed for each outermost cation", "r²SCAN+rVV10": 1.87, "PBEsol": 1.59, "LDA": 1.54, "RPBE": 1.67, "TASK": 2.22}, {"member": "no change", "r²SCAN+rVV10": 2.02, "PBEsol": 1.74, "LDA": 1.68, "RPBE": 1.81, "TASK": 2.4}, {"member": "1/4 O added for each outermost cation", "r²SCAN+rVV10": 1.97, "PBEsol": 1.7, "LDA": 1.64, "RPBE": 1.77, "TASK": 2.34}, {"member": "1/2 O added for each outermost cation", "r²SCAN+rVV10": 2.44, "PBEsol": 2.11, "LDA": 2.06, "RPBE": 2.19, "TASK": 2.88}, {"member": "1 O added for each outermost cation", "note": "The film is reconstructed at the face that the polarisation points away from, which can move a barrier by several tenths of an eV.", "r²SCAN+rVV10": 2.64, "PBEsol": 2.28, "LDA": 2.23, "RPBE": 2.37, "TASK": 3.13}], "agreement": {"margin": 0.05, "all methods": {"on_each_member's_sign": {"agree": 7, "disagree": 0}, "on_each_pair's_order": {"agree": 20, "disagree": 0, "too_close_to_tell": 1}}, "PBEsol against r²SCAN+rVV10": {"on_each_member's_sign": {"agree": 7, "disagree": 0}, "on_each_pair's_order": {"agree": 20, "disagree": 0, "too_close_to_tell": 1}, "mean_difference": -0.28, "mean_absolute_difference_as_percent_of_the_mean_size": 14.1, "mean_absolute_difference_in_changes_between_members_as_percent_of_their_mean_size": 12.0}, "LDA against r²SCAN+rVV10": {"on_each_member's_sign": {"agree": 7, "disagree": 0}, "on_each_pair's_order": {"agree": 20, "disagree": 0, "too_close_to_tell": 1}, "mean_difference": -0.334, "mean_absolute_difference_as_percent_of_the_mean_size": 16.8, "mean_absolute_difference_in_changes_between_members_as_percent_of_their_mean_size": 11.6}, "RPBE against r²SCAN+rVV10": {"on_each_member's_sign": {"agree": 7, "disagree": 0}, "on_each_pair's_order": {"agree": 20, "disagree": 0, "too_close_to_tell": 1}, "mean_difference": -0.207, "mean_absolute_difference_as_percent_of_the_mean_size": 10.4, "mean_absolute_difference_in_changes_between_members_as_percent_of_their_mean_size": 9.6}, "TASK against r²SCAN+rVV10": {"on_each_member's_sign": {"agree": 7, "disagree": 0}, "on_each_pair's_order": {"agree": 20, "disagree": 0, "too_close_to_tell": 1}, "mean_difference": 0.371, "mean_absolute_difference_as_percent_of_the_mean_size": 18.6, "mean_absolute_difference_in_changes_between_members_as_percent_of_their_mean_size": 18.4}}}, {"quantity": "the electron barrier at the top electrode, with the polarisation pointing away from it, with HSE06's band edges, in eV", "methods_and_checks": ["Each is a shorted, periodic stack at 0 K, relaxed in r²SCAN+rVV10 in VASP from one domain, with interfaces that the learned potential PET-MAD proposed. The other methods are single points on that structure. The electrodes are strained onto the film, by amounts and in cells that can differ between members. An alloy is one ordered arrangement. A stack with an electrode of pure Fe, Co or Ni has collinear spin, and any other has no spin, even if it's magnetic. A barrier is the distance from the Fermi level to the film's band edge, extrapolated to its outermost cations along the straight line of the electrostatic potential at its middle's atoms, whose slope is the field. In a polar (001) fluorite that line is fitted with a tail from each face, which falls to 31% a plane, so its field is the one that the middle would have without the faces' distortions. The values with HSE06's edges are r²SCAN+rVV10's, moved by HSE06's shift of the edge in the film's bulk, so for one bulk their changes are r²SCAN+rVV10's own. These ideal interfaces miss our marks against measured ones, which are rough, oxidised and full of defects. Our 52 barriers with HSE06's edges are a mean of 0.6 eV (28%) off, counting three that we couldn't calculate as wholly wrong, and their changes between electrodes 0.47 eV (94%), with 71% of signs right. In GaN the Fermi level always came out too near the valence band, by up to 1.2 eV. In our own tests, HSE06 in the whole stack differed from its edges alone by a mean of 0.15 eV, and by up to 0.7 (25%). An electrode twice as thick moved two stacks' barriers by up to 0.07 eV (3%), and Quantum ESPRESSO matched VASP's PBEsol barriers to a mean of 0.01 eV (under 1%). Faces of nearly the same energy can have very different barriers, and the search can miss a lower one. Between HfO₂, Hf₀.₅Zr₀.₅O₂ and ZrO₂ on one electrode, beyond the usual shift between those films, 30% of the barriers differed by over 0.25 eV (14% of their mean), and the worst by 2.5 eV, which can reverse the change on switching. So such a difference may come from the face that was found, and not from the film or electrode."], "members": [{"member": "1 O removed for each outermost cation", "HSE06's edges on r²SCAN+rVV10's line-up": 1.98}, {"member": "1/2 O removed for each outermost cation", "HSE06's edges on r²SCAN+rVV10's line-up": 2.04}, {"member": "1/4 O removed for each outermost cation", "HSE06's edges on r²SCAN+rVV10's line-up": 2.1}, {"member": "no change", "HSE06's edges on r²SCAN+rVV10's line-up": 2.24}, {"member": "1/4 O added for each outermost cation", "HSE06's edges on r²SCAN+rVV10's line-up": 2.32}, {"member": "1/2 O added for each outermost cation", "HSE06's edges on r²SCAN+rVV10's line-up": 2.75}, {"member": "1 O added for each outermost cation", "note": "The film is reconstructed at the face that the polarisation points away from, which can move a barrier by several tenths of an eV.", "HSE06's edges on r²SCAN+rVV10's line-up": 3.08}]}, {"quantity": "the electron barrier at the top electrode, with the polarisation pointing away from it, in eV", "methods_and_checks": ["Each is a shorted, periodic stack at 0 K, relaxed in r²SCAN+rVV10 in VASP from one domain, with interfaces that the learned potential PET-MAD proposed. The other methods are single points on that structure. The electrodes are strained onto the film, by amounts and in cells that can differ between members. An alloy is one ordered arrangement. A stack with an electrode of pure Fe, Co or Ni has collinear spin, and any other has no spin, even if it's magnetic. A barrier is the distance from the Fermi level to the film's band edge, extrapolated to its outermost cations along the straight line of the electrostatic potential at its middle's atoms, whose slope is the field. In a polar (001) fluorite that line is fitted with a tail from each face, which falls to 31% a plane, so its field is the one that the middle would have without the faces' distortions. These ideal interfaces miss our marks against measured ones, which are rough, oxidised and full of defects. Our 52 barriers with HSE06's edges are a mean of 0.6 eV (28%) off, counting three that we couldn't calculate as wholly wrong, and their changes between electrodes 0.47 eV (94%), with 71% of signs right. In GaN the Fermi level always came out too near the valence band, by up to 1.2 eV. In our own tests, HSE06 in the whole stack differed from its edges alone by a mean of 0.15 eV, and by up to 0.7 (25%). An electrode twice as thick moved two stacks' barriers by up to 0.07 eV (3%), and Quantum ESPRESSO matched VASP's PBEsol barriers to a mean of 0.01 eV (under 1%). Faces of nearly the same energy can have very different barriers, and the search can miss a lower one. Between HfO₂, Hf₀.₅Zr₀.₅O₂ and ZrO₂ on one electrode, beyond the usual shift between those films, 30% of the barriers differed by over 0.25 eV (14% of their mean), and the worst by 2.5 eV, which can reverse the change on switching. So such a difference may come from the face that was found, and not from the film or electrode."], "members": [{"member": "1 O removed for each outermost cation", "r²SCAN+rVV10": 1.56, "PBEsol": 1.32, "LDA": 1.27, "RPBE": 1.39, "TASK": 1.85}, {"member": "1/2 O removed for each outermost cation", "r²SCAN+rVV10": 1.61, "PBEsol": 1.36, "LDA": 1.3, "RPBE": 1.42, "TASK": 1.95}, {"member": "1/4 O removed for each outermost cation", "r²SCAN+rVV10": 1.67, "PBEsol": 1.41, "LDA": 1.36, "RPBE": 1.48, "TASK": 2.02}, {"member": "no change", "r²SCAN+rVV10": 1.82, "PBEsol": 1.56, "LDA": 1.5, "RPBE": 1.62, "TASK": 2.18}, {"member": "1/4 O added for each outermost cation", "r²SCAN+rVV10": 1.9, "PBEsol": 1.64, "LDA": 1.59, "RPBE": 1.7, "TASK": 2.26}, {"member": "1/2 O added for each outermost cation", "r²SCAN+rVV10": 2.33, "PBEsol": 2.0, "LDA": 1.94, "RPBE": 2.07, "TASK": 2.77}, {"member": "1 O added for each outermost cation", "note": "The film is reconstructed at the face that the polarisation points away from, which can move a barrier by several tenths of an eV.", "r²SCAN+rVV10": 2.65, "PBEsol": 2.25, "LDA": 2.21, "RPBE": 2.34, "TASK": 3.16}], "agreement": {"margin": 0.05, "all methods": {"on_each_member's_sign": {"agree": 7, "disagree": 0}, "on_each_pair's_order": {"agree": 19, "disagree": 0, "too_close_to_tell": 2}}, "PBEsol against r²SCAN+rVV10": {"on_each_member's_sign": {"agree": 7, "disagree": 0}, "on_each_pair's_order": {"agree": 19, "disagree": 0, "too_close_to_tell": 2}, "mean_difference": -0.286, "mean_absolute_difference_as_percent_of_the_mean_size": 14.8, "mean_absolute_difference_in_changes_between_members_as_percent_of_their_mean_size": 13.0}, "LDA against r²SCAN+rVV10": {"on_each_member's_sign": {"agree": 7, "disagree": 0}, "on_each_pair's_order": {"agree": 20, "disagree": 0, "too_close_to_tell": 1}, "mean_difference": -0.339, "mean_absolute_difference_as_percent_of_the_mean_size": 17.5, "mean_absolute_difference_in_changes_between_members_as_percent_of_their_mean_size": 12.6}, "RPBE against r²SCAN+rVV10": {"on_each_member's_sign": {"agree": 7, "disagree": 0}, "on_each_pair's_order": {"agree": 20, "disagree": 0, "too_close_to_tell": 1}, "mean_difference": -0.217, "mean_absolute_difference_as_percent_of_the_mean_size": 11.2, "mean_absolute_difference_in_changes_between_members_as_percent_of_their_mean_size": 11.5}, "TASK against r²SCAN+rVV10": {"on_each_member's_sign": {"agree": 7, "disagree": 0}, "on_each_pair's_order": {"agree": 20, "disagree": 0, "too_close_to_tell": 1}, "mean_difference": 0.379, "mean_absolute_difference_as_percent_of_the_mean_size": 19.6, "mean_absolute_difference_in_changes_between_members_as_percent_of_their_mean_size": 17.6}}}, {"quantity": "the upward polarisation in the film's middle, as a share of the bulk's at the same strain, after relaxing from the upward state", "methods_and_checks": ["Each is a shorted, periodic stack at 0 K, relaxed in r²SCAN+rVV10 in VASP from one domain, with interfaces that the learned potential PET-MAD proposed. The other methods are single points on that structure. The electrodes are strained onto the film, by amounts and in cells that can differ between members. An alloy is one ordered arrangement. A stack with an electrode of pure Fe, Co or Ni has collinear spin, and any other has no spin, even if it's magnetic. The barriers' changes on switching also miss our mark. Eight are a mean of 0.7 eV (130%) from measured ones, which is worse than guessing no change. SrRuO₃'s screening length on BaTiO₃ is 2.1 and 3.4 times two measured ones. An electrode twice as thick moved two stacks' changes by 0.05 eV (14 and 10%). Faces of nearly the same energy can have very different barriers, and the search can miss a lower one. Between HfO₂, Hf₀.₅Zr₀.₅O₂ and ZrO₂ on one electrode, beyond the usual shift between those films, 30% of the barriers differed by over 0.25 eV (14% of their mean), and the worst by 2.5 eV, which can reverse the change on switching. So such a difference may come from the face that was found, and not from the film or electrode."], "members": [{"member": "1 O removed for each outermost cation", "r²SCAN+rVV10": 0.86}, {"member": "1/2 O removed for each outermost cation", "r²SCAN+rVV10": 0.92}, {"member": "1/4 O removed for each outermost cation", "r²SCAN+rVV10": 1.04}, {"member": "no change", "r²SCAN+rVV10": 1.09}, {"member": "1/4 O added for each outermost cation", "r²SCAN+rVV10": 1.07}, {"member": "1/2 O added for each outermost cation", "r²SCAN+rVV10": 1.22}, {"member": "1 O added for each outermost cation", "note": "The film is reconstructed at the face that the polarisation points away from, which can move a barrier by several tenths of an eV.", "r²SCAN+rVV10": 1.24}]}, {"quantity": "the downward polarisation in the film's middle, as a share of the bulk's at the same strain, after relaxing from the downward state", "methods_and_checks": ["Each is a shorted, periodic stack at 0 K, relaxed in r²SCAN+rVV10 in VASP from one domain, with interfaces that the learned potential PET-MAD proposed. The other methods are single points on that structure. The electrodes are strained onto the film, by amounts and in cells that can differ between members. An alloy is one ordered arrangement. A stack with an electrode of pure Fe, Co or Ni has collinear spin, and any other has no spin, even if it's magnetic. The barriers' changes on switching also miss our mark. Eight are a mean of 0.7 eV (130%) from measured ones, which is worse than guessing no change. SrRuO₃'s screening length on BaTiO₃ is 2.1 and 3.4 times two measured ones. An electrode twice as thick moved two stacks' changes by 0.05 eV (14 and 10%). Faces of nearly the same energy can have very different barriers, and the search can miss a lower one. Between HfO₂, Hf₀.₅Zr₀.₅O₂ and ZrO₂ on one electrode, beyond the usual shift between those films, 30% of the barriers differed by over 0.25 eV (14% of their mean), and the worst by 2.5 eV, which can reverse the change on switching. So such a difference may come from the face that was found, and not from the film or electrode."], "members": [{"member": "1 O removed for each outermost cation", "r²SCAN+rVV10": 1.18}, {"member": "1/2 O removed for each outermost cation", "r²SCAN+rVV10": 1.14}, {"member": "1/4 O removed for each outermost cation", "r²SCAN+rVV10": 1.11}, {"member": "1/4 O added for each outermost cation", "r²SCAN+rVV10": 1.07}, {"member": "1/2 O added for each outermost cation", "r²SCAN+rVV10": 0.9}, {"member": "1 O added for each outermost cation", "note": "The film is reconstructed at the face that the polarisation points away from, which can move a barrier by several tenths of an eV.", "r²SCAN+rVV10": 0.74}]}, {"quantity": "the top electrode's electron barrier with the polarisation pointing away from it, less that with it pointing towards it, in eV", "methods_and_checks": ["Each is a shorted, periodic stack at 0 K, relaxed in r²SCAN+rVV10 in VASP from one domain, with interfaces that the learned potential PET-MAD proposed. The other methods are single points on that structure. The electrodes are strained onto the film, by amounts and in cells that can differ between members. An alloy is one ordered arrangement. A stack with an electrode of pure Fe, Co or Ni has collinear spin, and any other has no spin, even if it's magnetic. A barrier is the distance from the Fermi level to the film's band edge, extrapolated to its outermost cations along the straight line of the electrostatic potential at its middle's atoms, whose slope is the field. In a polar (001) fluorite that line is fitted with a tail from each face, which falls to 31% a plane, so its field is the one that the middle would have without the faces' distortions. A cubic electrode on a perovskite starts from one registry in both polarities, and otherwise each polarity has its own lowest interfaces. A change in their bonding can outweigh the imperfect screening, and reverse the sign. The barriers' changes on switching also miss our mark. Eight are a mean of 0.7 eV (130%) from measured ones, which is worse than guessing no change. SrRuO₃'s screening length on BaTiO₃ is 2.1 and 3.4 times two measured ones. An electrode twice as thick moved two stacks' changes by 0.05 eV (14 and 10%). Faces of nearly the same energy can have very different barriers, and the search can miss a lower one. Between HfO₂, Hf₀.₅Zr₀.₅O₂ and ZrO₂ on one electrode, beyond the usual shift between those films, 30% of the barriers differed by over 0.25 eV (14% of their mean), and the worst by 2.5 eV, which can reverse the change on switching. So such a difference may come from the face that was found, and not from the film or electrode."], "members": [{"member": "1 O removed for each outermost cation", "r²SCAN+rVV10": 0.13, "PBEsol": 0.1, "LDA": 0.1, "RPBE": 0.11, "TASK": 0.19}, {"member": "1/2 O removed for each outermost cation", "r²SCAN+rVV10": 0.03, "PBEsol": 0.01, "LDA": 0.01, "RPBE": 0.01, "TASK": 0.03}, {"member": "1/4 O removed for each outermost cation", "r²SCAN+rVV10": -0.19, "PBEsol": -0.18, "LDA": -0.18, "RPBE": -0.19, "TASK": -0.2}, {"member": "no change", "r²SCAN+rVV10": -0.21, "PBEsol": -0.19, "LDA": -0.18, "RPBE": -0.19, "TASK": -0.22}, {"member": "1/4 O added for each outermost cation", "r²SCAN+rVV10": -0.07, "PBEsol": -0.06, "LDA": -0.05, "RPBE": -0.07, "TASK": -0.08}, {"member": "1/2 O added for each outermost cation", "r²SCAN+rVV10": -0.11, "PBEsol": -0.12, "LDA": -0.11, "RPBE": -0.12, "TASK": -0.11}, {"member": "1 O added for each outermost cation", "note": "The film is reconstructed at the face that the polarisation points away from, which can move a barrier by several tenths of an eV.", "r²SCAN+rVV10": 0.01, "PBEsol": -0.03, "LDA": -0.02, "RPBE": -0.03, "TASK": 0.03}], "agreement": {"margin": 0.05, "all methods": {"on_each_member's_sign": {"agree": 4, "disagree": 0, "too_close_to_tell": 3}, "on_each_pair's_order": {"agree": 17, "disagree": 0, "too_close_to_tell": 4}}, "PBEsol against r²SCAN+rVV10": {"on_each_member's_sign": {"agree": 5, "disagree": 0, "too_close_to_tell": 2}, "on_each_pair's_order": {"agree": 17, "disagree": 0, "too_close_to_tell": 4}, "mean_difference": -0.00857, "mean_absolute_difference_as_percent_of_the_mean_size": 18.7, "mean_absolute_difference_in_changes_between_members_as_percent_of_their_mean_size": 18.4}, "LDA against r²SCAN+rVV10": {"on_each_member's_sign": {"agree": 4, "disagree": 0, "too_close_to_tell": 3}, "on_each_pair's_order": {"agree": 17, "disagree": 0, "too_close_to_tell": 4}, "mean_difference": -0.00286, "mean_absolute_difference_as_percent_of_the_mean_size": 18.7, "mean_absolute_difference_in_changes_between_members_as_percent_of_their_mean_size": 19.6}, "RPBE against r²SCAN+rVV10": {"on_each_member's_sign": {"agree": 5, "disagree": 0, "too_close_to_tell": 2}, "on_each_pair's_order": {"agree": 17, "disagree": 0, "too_close_to_tell": 4}, "mean_difference": -0.01, "mean_absolute_difference_as_percent_of_the_mean_size": 14.7, "mean_absolute_difference_in_changes_between_members_as_percent_of_their_mean_size": 15.2}, "TASK against r²SCAN+rVV10": {"on_each_member's_sign": {"agree": 5, "disagree": 0, "too_close_to_tell": 2}, "on_each_pair's_order": {"agree": 18, "disagree": 0, "too_close_to_tell": 3}, "mean_difference": 0.00714, "mean_absolute_difference_as_percent_of_the_mean_size": 14.7, "mean_absolute_difference_in_changes_between_members_as_percent_of_their_mean_size": 17.7}}}, {"quantity": "the top electrode's effective screening length, in Å", "methods_and_checks": ["Each is a shorted, periodic stack at 0 K, relaxed in r²SCAN+rVV10 in VASP from one domain, with interfaces that the learned potential PET-MAD proposed. The other methods are single points on that structure. The electrodes are strained onto the film, by amounts and in cells that can differ between members. An alloy is one ordered arrangement. A stack with an electrode of pure Fe, Co or Ni has collinear spin, and any other has no spin, even if it's magnetic. A barrier is the distance from the Fermi level to the film's band edge, extrapolated to its outermost cations along the straight line of the electrostatic potential at its middle's atoms, whose slope is the field. In a polar (001) fluorite that line is fitted with a tail from each face, which falls to 31% a plane, so its field is the one that the middle would have without the faces' distortions. The effective screening length is ε₀ times the barrier's change on switching, over the displacement field's. A cubic electrode on a perovskite starts from one registry in both polarities, and otherwise each polarity has its own lowest interfaces. A change in their bonding can outweigh the imperfect screening, and reverse the sign. The barriers' changes on switching also miss our mark. Eight are a mean of 0.7 eV (130%) from measured ones, which is worse than guessing no change. SrRuO₃'s screening length on BaTiO₃ is 2.1 and 3.4 times two measured ones. An electrode twice as thick moved two stacks' changes by 0.05 eV (14 and 10%). Faces of nearly the same energy can have very different barriers, and the search can miss a lower one. Between HfO₂, Hf₀.₅Zr₀.₅O₂ and ZrO₂ on one electrode, beyond the usual shift between those films, 30% of the barriers differed by over 0.25 eV (14% of their mean), and the worst by 2.5 eV, which can reverse the change on switching. So such a difference may come from the face that was found, and not from the film or electrode."], "members": [{"member": "1 O removed for each outermost cation", "r²SCAN+rVV10": 0.017}, {"member": "1/2 O removed for each outermost cation", "r²SCAN+rVV10": 0.005}, {"member": "1/4 O removed for each outermost cation", "r²SCAN+rVV10": -0.024}, {"member": "no change", "r²SCAN+rVV10": -0.026}, {"member": "1/4 O added for each outermost cation", "r²SCAN+rVV10": -0.009}, {"member": "1/2 O added for each outermost cation", "r²SCAN+rVV10": -0.015}, {"member": "1 O added for each outermost cation", "note": "The film is reconstructed at the face that the polarisation points away from, which can move a barrier by several tenths of an eV.", "r²SCAN+rVV10": 0.002}]}, {"quantity": "the built-in voltage, as the top's electron barrier less the bottom's at no displacement field, in V", "methods_and_checks": ["Each is a shorted, periodic stack at 0 K, relaxed in r²SCAN+rVV10 in VASP from one domain, with interfaces that the learned potential PET-MAD proposed. The other methods are single points on that structure. The electrodes are strained onto the film, by amounts and in cells that can differ between members. An alloy is one ordered arrangement. A stack with an electrode of pure Fe, Co or Ni has collinear spin, and any other has no spin, even if it's magnetic. A barrier is the distance from the Fermi level to the film's band edge, extrapolated to its outermost cations along the straight line of the electrostatic potential at its middle's atoms, whose slope is the field. In a polar (001) fluorite that line is fitted with a tail from each face, which falls to 31% a plane, so its field is the one that the middle would have without the faces' distortions. The four built-in voltages that we checked against measurements were a mean of 1.3 V (about 190%) off, and two had the wrong sign. Faces of nearly the same energy can have very different barriers, and the search can miss a lower one. Between HfO₂, Hf₀.₅Zr₀.₅O₂ and ZrO₂ on one electrode, beyond the usual shift between those films, 30% of the barriers differed by over 0.25 eV (14% of their mean), and the worst by 2.5 eV, which can reverse the change on switching. So such a difference may come from the face that was found, and not from the film or electrode."], "members": [{"member": "1 O removed for each outermost cation", "r²SCAN+rVV10": -0.35, "PBEsol": -0.29, "LDA": -0.29, "RPBE": -0.3, "TASK": -0.44}, {"member": "1/2 O removed for each outermost cation", "r²SCAN+rVV10": -0.27, "PBEsol": -0.24, "LDA": -0.24, "RPBE": -0.24, "TASK": -0.29}, {"member": "1/4 O removed for each outermost cation", "r²SCAN+rVV10": -0.14, "PBEsol": -0.13, "LDA": -0.13, "RPBE": -0.13, "TASK": -0.15}, {"member": "1/4 O added for each outermost cation", "r²SCAN+rVV10": -0.01, "PBEsol": 0.02, "LDA": 0.0, "RPBE": 0.0, "TASK": -0.01}, {"member": "1/2 O added for each outermost cation", "r²SCAN+rVV10": 0.38, "PBEsol": 0.33, "LDA": 0.33, "RPBE": 0.34, "TASK": 0.44}, {"member": "1 O added for each outermost cation", "note": "The film is reconstructed at the face that the polarisation points away from, which can move a barrier by several tenths of an eV.", "r²SCAN+rVV10": 0.66, "PBEsol": 0.54, "LDA": 0.55, "RPBE": 0.57, "TASK": 0.78}], "agreement": {"margin": 0.05, "all methods": {"on_each_member's_sign": {"agree": 5, "disagree": 0, "too_close_to_tell": 1}, "on_each_pair's_order": {"agree": 14, "disagree": 0, "too_close_to_tell": 1}}, "PBEsol against r²SCAN+rVV10": {"on_each_member's_sign": {"agree": 5, "disagree": 0, "too_close_to_tell": 1}, "on_each_pair's_order": {"agree": 14, "disagree": 0, "too_close_to_tell": 1}, "mean_difference": -0.00667, "mean_absolute_difference_as_percent_of_the_mean_size": 16.6, "mean_absolute_difference_in_changes_between_members_as_percent_of_their_mean_size": 16.3}, "LDA against r²SCAN+rVV10": {"on_each_member's_sign": {"agree": 5, "disagree": 0, "too_close_to_tell": 1}, "on_each_pair's_order": {"agree": 14, "disagree": 0, "too_close_to_tell": 1}, "mean_difference": -0.00833, "mean_absolute_difference_as_percent_of_the_mean_size": 14.9, "mean_absolute_difference_in_changes_between_members_as_percent_of_their_mean_size": 15.3}, "RPBE against r²SCAN+rVV10": {"on_each_member's_sign": {"agree": 5, "disagree": 0, "too_close_to_tell": 1}, "on_each_pair's_order": {"agree": 15, "disagree": 0}, "mean_difference": -0.005, "mean_absolute_difference_as_percent_of_the_mean_size": 12.7, "mean_absolute_difference_in_changes_between_members_as_percent_of_their_mean_size": 12.8}, "TASK against r²SCAN+rVV10": {"on_each_member's_sign": {"agree": 5, "disagree": 0, "too_close_to_tell": 1}, "on_each_pair's_order": {"agree": 15, "disagree": 0}, "mean_difference": 0.01, "mean_absolute_difference_as_percent_of_the_mean_size": 16.6, "mean_absolute_difference_in_changes_between_members_as_percent_of_their_mean_size": 18.2}}}, {"quantity": "the energy polarised upwards less downwards, in J/m²", "methods_and_checks": ["Each is a shorted, periodic stack at 0 K, relaxed in r²SCAN+rVV10 in VASP from one domain, with interfaces that the learned potential PET-MAD proposed. The other methods are single points on that structure. The electrodes are strained onto the film, by amounts and in cells that can differ between members. An alloy is one ordered arrangement. A stack with an electrode of pure Fe, Co or Ni has collinear spin, and any other has no spin, even if it's magnetic. These energies have no measured values to be checked against. Faces of nearly the same energy can have very different barriers, and the search can miss a lower one. Between HfO₂, Hf₀.₅Zr₀.₅O₂ and ZrO₂ on one electrode, beyond the usual shift between those films, 30% of the barriers differed by over 0.25 eV (14% of their mean), and the worst by 2.5 eV, which can reverse the change on switching. So such a difference may come from the face that was found, and not from the film or electrode."], "members": [{"member": "1 O removed for each outermost cation", "r²SCAN+rVV10": 0.23, "PBEsol": 0.24, "LDA": 0.25, "RPBE": 0.18}, {"member": "1/2 O removed for each outermost cation", "r²SCAN+rVV10": -0.15, "PBEsol": -0.14, "LDA": -0.13, "RPBE": -0.19}, {"member": "1/4 O removed for each outermost cation", "r²SCAN+rVV10": 0.1, "PBEsol": 0.1, "LDA": 0.11, "RPBE": 0.06}, {"member": "1/4 O added for each outermost cation", "r²SCAN+rVV10": -0.36, "PBEsol": -0.34, "LDA": -0.33, "RPBE": -0.35}, {"member": "1/2 O added for each outermost cation", "r²SCAN+rVV10": -0.53, "PBEsol": -0.51, "LDA": -0.52, "RPBE": -0.46}, {"member": "1 O added for each outermost cation", "note": "The film is reconstructed at the face that the polarisation points away from, which can move a barrier by several tenths of an eV.", "r²SCAN+rVV10": -0.62, "PBEsol": -0.48, "LDA": -0.49, "RPBE": -0.49}], "agreement": {"margin": 0.03, "all methods": {"on_each_member's_sign": {"agree": 6, "disagree": 0}, "on_each_pair's_order": {"agree": 14, "disagree": 0, "too_close_to_tell": 1}}, "PBEsol against r²SCAN+rVV10": {"on_each_member's_sign": {"agree": 6, "disagree": 0}, "on_each_pair's_order": {"agree": 14, "disagree": 0, "too_close_to_tell": 1}, "mean_difference": 0.0333, "mean_absolute_difference_as_percent_of_the_mean_size": 10.1, "mean_absolute_difference_in_changes_between_members_as_percent_of_their_mean_size": 11.7}, "LDA against r²SCAN+rVV10": {"on_each_member's_sign": {"agree": 6, "disagree": 0}, "on_each_pair's_order": {"agree": 14, "disagree": 0, "too_close_to_tell": 1}, "mean_difference": 0.0367, "mean_absolute_difference_as_percent_of_the_mean_size": 11.1, "mean_absolute_difference_in_changes_between_members_as_percent_of_their_mean_size": 10.4}, "RPBE against r²SCAN+rVV10": {"on_each_member's_sign": {"agree": 6, "disagree": 0}, "on_each_pair's_order": {"agree": 14, "disagree": 0, "too_close_to_tell": 1}, "mean_difference": 0.0133, "mean_absolute_difference_as_percent_of_the_mean_size": 17.1, "mean_absolute_difference_in_changes_between_members_as_percent_of_their_mean_size": 20.2}}}, {"quantity": "the energy of the change, with the film polarised upwards, in eV for each atom or OH added, removed or replaced, against the gases' molecules", "methods_and_checks": ["Each is a shorted, periodic stack at 0 K, relaxed in r²SCAN+rVV10 in VASP from one domain, with interfaces that the learned potential PET-MAD proposed. The other methods are single points on that structure. The electrodes are strained onto the film, by amounts and in cells that can differ between members. An alloy is one ordered arrangement. A stack with an electrode of pure Fe, Co or Ni has collinear spin, and any other has no spin, even if it's magnetic. These energies have no measured values to be checked against. Faces of nearly the same energy can have very different barriers, and the search can miss a lower one. Between HfO₂, Hf₀.₅Zr₀.₅O₂ and ZrO₂ on one electrode, beyond the usual shift between those films, 30% of the barriers differed by over 0.25 eV (14% of their mean), and the worst by 2.5 eV, which can reverse the change on switching. So such a difference may come from the face that was found, and not from the film or electrode."], "members": [{"member": "1 O removed for each outermost cation", "r²SCAN+rVV10": 4.4, "PBEsol": 4.04, "LDA": 4.51, "RPBE": 3.52}, {"member": "1/2 O removed for each outermost cation", "r²SCAN+rVV10": 3.86, "PBEsol": 3.51, "LDA": 3.95, "RPBE": 3.05}, {"member": "1/4 O removed for each outermost cation", "r²SCAN+rVV10": 4.14, "PBEsol": 3.8, "LDA": 4.23, "RPBE": 3.33}, {"member": "1/4 O added for each outermost cation", "r²SCAN+rVV10": -3.43, "PBEsol": -3.17, "LDA": -3.57, "RPBE": -2.7}, {"member": "1/2 O added for each outermost cation", "r²SCAN+rVV10": -3.28, "PBEsol": -3.03, "LDA": -3.44, "RPBE": -2.56}, {"member": "1 O added for each outermost cation", "note": "The film is reconstructed at the face that the polarisation points away from, which can move a barrier by several tenths of an eV.", "r²SCAN+rVV10": -2.74, "PBEsol": -2.55, "LDA": -2.94, "RPBE": -2.15}], "agreement": {"margin": 0.05, "all methods": {"on_each_member's_sign": {"agree": 6, "disagree": 0}, "on_each_pair's_order": {"agree": 15, "disagree": 0}}, "PBEsol against r²SCAN+rVV10": {"on_each_member's_sign": {"agree": 6, "disagree": 0}, "on_each_pair's_order": {"agree": 15, "disagree": 0}, "mean_difference": -0.0583, "mean_absolute_difference_as_percent_of_the_mean_size": 8.0, "mean_absolute_difference_in_changes_between_members_as_percent_of_their_mean_size": 8.0}, "LDA against r²SCAN+rVV10": {"on_each_member's_sign": {"agree": 6, "disagree": 0}, "on_each_pair's_order": {"agree": 15, "disagree": 0}, "mean_difference": -0.035, "mean_absolute_difference_as_percent_of_the_mean_size": 3.6, "mean_absolute_difference_in_changes_between_members_as_percent_of_their_mean_size": 3.7}, "RPBE against r²SCAN+rVV10": {"on_each_member's_sign": {"agree": 6, "disagree": 0}, "on_each_pair's_order": {"agree": 15, "disagree": 0}, "mean_difference": -0.0767, "mean_absolute_difference_as_percent_of_the_mean_size": 20.8, "mean_absolute_difference_in_changes_between_members_as_percent_of_their_mean_size": 20.6}}}, {"quantity": "the energy of the change, with the film polarised downwards, in eV for each atom or OH added, removed or replaced, against the gases' molecules", "methods_and_checks": ["Each is a shorted, periodic stack at 0 K, relaxed in r²SCAN+rVV10 in VASP from one domain, with interfaces that the learned potential PET-MAD proposed. The other methods are single points on that structure. The electrodes are strained onto the film, by amounts and in cells that can differ between members. An alloy is one ordered arrangement. A stack with an electrode of pure Fe, Co or Ni has collinear spin, and any other has no spin, even if it's magnetic. These energies have no measured values to be checked against. Faces of nearly the same energy can have very different barriers, and the search can miss a lower one. Between HfO₂, Hf₀.₅Zr₀.₅O₂ and ZrO₂ on one electrode, beyond the usual shift between those films, 30% of the barriers differed by over 0.25 eV (14% of their mean), and the worst by 2.5 eV, which can reverse the change on switching. So such a difference may come from the face that was found, and not from the film or electrode."], "members": [{"member": "1 O removed for each outermost cation", "r²SCAN+rVV10": 4.24, "PBEsol": 3.87, "LDA": 4.33, "RPBE": 3.39}, {"member": "1/2 O removed for each outermost cation", "r²SCAN+rVV10": 4.06, "PBEsol": 3.71, "LDA": 4.13, "RPBE": 3.31}, {"member": "1/4 O removed for each outermost cation", "r²SCAN+rVV10": 3.85, "PBEsol": 3.51, "LDA": 3.92, "RPBE": 3.16}, {"member": "1/4 O added for each outermost cation", "r²SCAN+rVV10": -2.41, "PBEsol": -2.21, "LDA": -2.64, "RPBE": -1.7}, {"member": "1/2 O added for each outermost cation", "r²SCAN+rVV10": -2.53, "PBEsol": -2.32, "LDA": -2.71, "RPBE": -1.9}, {"member": "1 O added for each outermost cation", "note": "The film is reconstructed at the face that the polarisation points away from, which can move a barrier by several tenths of an eV.", "r²SCAN+rVV10": -2.31, "PBEsol": -2.21, "LDA": -2.59, "RPBE": -1.81}], "agreement": {"margin": 0.05, "all methods": {"on_each_member's_sign": {"agree": 6, "disagree": 0}, "on_each_pair's_order": {"agree": 14, "disagree": 1}}, "PBEsol against r²SCAN+rVV10": {"on_each_member's_sign": {"agree": 6, "disagree": 0}, "on_each_pair's_order": {"agree": 14, "disagree": 0, "too_close_to_tell": 1}, "mean_difference": -0.0917, "mean_absolute_difference_as_percent_of_the_mean_size": 8.1, "mean_absolute_difference_in_changes_between_members_as_percent_of_their_mean_size": 8.4}, "LDA against r²SCAN+rVV10": {"on_each_member's_sign": {"agree": 6, "disagree": 0}, "on_each_pair's_order": {"agree": 14, "disagree": 0, "too_close_to_tell": 1}, "mean_difference": -0.0767, "mean_absolute_difference_as_percent_of_the_mean_size": 4.7, "mean_absolute_difference_in_changes_between_members_as_percent_of_their_mean_size": 5.0}, "RPBE against r²SCAN+rVV10": {"on_each_member's_sign": {"agree": 6, "disagree": 0}, "on_each_pair's_order": {"agree": 14, "disagree": 1}, "mean_difference": -0.075, "mean_absolute_difference_as_percent_of_the_mean_size": 21.3, "mean_absolute_difference_in_changes_between_members_as_percent_of_their_mean_size": 22.1}}}]}